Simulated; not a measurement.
{"formula": "Ca2ZnBiSb", "space_group": "Cmc2_1", "property": "spontaneous polarisation and its reversal", "method": {"name": "r²SCAN+rVV10, with a search for a non-polar structure from which the Berry phase could be followed, at 0 K", "program": "The DFT code, with our own scripts for that search", "known_error": "In our tests on eight crystals a second program repeated the reference's energy within about 4 meV per atom, but those references all had sound paths to their crystals, and lay less than 200 meV per atom above them."}, "notes": ["The reference was relaxed with its symmetry held, and is given with its own axes, origin and order of sites.", "The search went on to far references, which take a large shear, or a shift of over 1.2 Å for some atom or 0.56 Å as a root mean square.", "References were sought only in the crystal's primitive cell. An antipolar order that needs a larger cell wasn't tried, and could lie far lower, even below the crystal.", "The values leave out spin–orbit coupling.", "The remaining notes are on the crystal's structure and ground state.", "Without spin–orbit coupling, the gap in r²SCAN+rVV10 of a compound of Pb, Bi or Po can be far wider than the real one, as it is in PbTe and Bi₂Te₃.", "With spin–orbit coupling a gap in r²SCAN+rVV10 is usually too narrow, so it needn't be nearer the real one than the gap without."], "values": {"spontaneous_polarisation_μC_per_cm2": null, "switching_barrier_upper_bound_meV_per_atom": null, "polar_well_depth_upper_bound_meV_per_atom": 42.9, "ideal_switching_field_upper_bound_MV_per_cm": null, "reference_energy_above_the_crystal_meV_per_atom": 42.9, "reference_structure": {"space_group": "Cmcm", "cell": {"a": 4.615, "b": 17.088, "c": 7.18}, "sites": [["Ca", "4a", 0, 0, 0], ["Ca", "4c", 0, 0.198, 0.25], ["Zn", "4c", 0, 0.413, 0.25], ["Bi", "4c", 0, 0.8287, 0.25], ["Sb", "4c", 0, 0.5699, 0.25]]}}, "structure": {"cell": {"a": 4.579, "b": 17.199, "c": 7.186}, "sites": [["Ca", "4a", 0, 0.0167, 0], ["Ca", "4a", 0, 0.1993, 0.2861], ["Zn", "4a", 0, 0.4101, 0.16], ["Bi", "4a", 0, 0.1705, 0.7607], ["Sb", "4a", 0, 0.4324, 0.779]], "relaxed_in": "r²SCAN+rVV10", "starting_structure": "a calculated one from the Open Quantum Materials Database"}, "ground_state": {"method": "r²SCAN+rVV10", "program": "dft", "energy_above_hull_meV_per_atom": 0, "magnetic_order": "none"}, "notes_on_the_results": {"notes": ["No polarisation or barrier is given. The reference is a non-polar structure halfway to the reversed crystal, but it has no gap, or one under 0.15 eV, in r²SCAN+rVV10 (whose gaps are usually too narrow). Each atom is taken straight to a nearby place of its kind in the reversed copy, so routes on which a group turns far, and most on which layers slide, aren't tried.", "A far one, in space group P4/mbm, lies 476 meV per atom above the crystal. It gives no polarisation, since it has no gap, or one under 0.15 eV, in r²SCAN+rVV10 (whose gaps are usually too narrow).", "A far one, in space group C2/c, lies 490 meV per atom above the crystal. It gives no polarisation, since it has no gap, or one under 0.15 eV, in r²SCAN+rVV10 (whose gaps are usually too narrow)."]}, "run_times": {"this_property": ["r²SCAN+rVV10 relaxation, 7 runs (10 atoms): from 10 s (160 k-points, 2 steps) to 62 s (80 k-points, 13 steps) on 16 vCPUs, summing to 2.7 min.", "r²SCAN+rVV10 single point, 2 runs (10 atoms): 10 s (270 k-points) and 12 s (360 k-points) on 16 vCPUs.", "The learned potential PET-OMat, screening of polarisation-switching paths (10 atoms, 2 paths): 11 s on 4 vCPUs (AMD EPYC).", "Together these used 50 vCPU-minutes."]}}